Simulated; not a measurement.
{"material": "amorphous SiO₂/largely crystalline HfO₂ with an oxide layer of 50% Po and 50% Zr", "family": "dipole layers between amorphous silica and largely crystalline hafnia", "design": {"dopant": "Zr", "codopant": "Po", "share": 50}, "added_cations_1e14_per_cm2": {"Po": 3.63, "Zr": 3.63}, "method": "Learned potentials made this structure. NEP89 quenched the two films, and PET-MAD relaxed them, and then, with every mass set to 25 u, melted the middle of the stack at 5000 K, held it at 3200 K for 4.5 ps, cooled it to 1400 K in 9 ps and then to 100 K, and relaxed it. r²SCAN at 500 eV (PAW, Γ point, dipole correction) then relaxed it for up to 12 steps, towards 0.12 eV/Å. Atoms tagged 0 stayed where the potentials put them, and those tagged 2 moved as one body. The undoped stacks' and crystalline oxides' values were calculated beforehand in the DFT code, with the same PAW files. A threshold shift is the vacuum step of a blank, which is the same stack with a layer of HfO₂, less this stack's.", "check_against_measurements": "This method missed its check: for six elements, differences between mean shifts were 0.32 V off, where 0.25 was allowed and predicting no change gives 0.44. That supports a large change's direction, and not its size. The other quantities are unchecked. No measured shift was compared for Po. No measured shift was compared for Zr.", "limits": "There is no silicon channel, gate metal or fixed charge, and the layer was put at the interface by hand. The potentials have no explicit long-range electrostatics. PET-MAD's energies favour large dipoles more than r²SCAN's do, so it probably exaggerates differences between layers. The slab's free faces can set its gap. The melt's height is fixed by an assumed volume for each oxide, which the added thickness mostly repeats.", "note": "This is one small glass. Its step scatters from glass to glass by 0.6 to 1.2 V, depending on the layer, so only the mean of many is a prediction. A state's shares are as the DFT code divides it among the atoms, and another division would give other shares.", "zero_of_the_shifts": "The blank only adds HfO₂ to HfO₂, which should shift nothing, yet its vacuum step lies 0.26 ± 0.05 V from that of the stack with no layer, for an unknown cause. So the zero of these shifts is unsure by about that much, and those from the blank were mostly more negative than the measured ones.", "threshold_shift_of_all_cells_V": {"mean": -0.656, "standard_error": 0.065, "cells": 125, "mean_from_the_stack_with_no_layer": -0.385}, "r2SCAN": {"vacuum_step_hafnia_less_silica_eV": -0.967, "slab_gap_eV": 2.727, "highest_filled_state_shares": {"Si": 0.01, "O": 0.94, "Hf": 0.05, "Zr": 0.0, "Po": 0.0}, "lowest_empty_state_shares": {"Si": 0.03, "O": 0.44, "Hf": 0.03, "Zr": 0.0, "Po": 0.51}, "threshold_shift_V": 0.006, "largest_force_left_eV_per_angstrom": 0.369, "dopants": {"Po": {"effective_coordination_number": 3.78, "oxygen_bond_angstrom": 2.069, "share_of_its_oxygens_on_Si": 0.44, "share_of_its_oxygens_on_Hf": 0.5}, "Zr": {"effective_coordination_number": 5.29, "oxygen_bond_angstrom": 2.066, "share_of_its_oxygens_on_Si": 0.16, "share_of_its_oxygens_on_Hf": 0.74}}, "Si_O_Si_bridges": 42, "oxygens_on_one_Si": 12, "O_O_bonds": 0}, "structure_from_the_learned_potentials": {"cell_angstrom": [10.5, 10.5, 29.0], "elements": "Si O Si O O Si Si O Si O O O O Si O Si O O O O Si O Si O O Si Si Si O O O O Si O O Si O O O Si O O O Si O Si O O O O O O O Si Si O O O O O O O Si Si Si O Si O O Si O O Hf Hf Hf Hf Hf O O O Hf Hf O Hf Hf O O O O O O Hf O O O O O O Hf Hf O Hf O O O O O O Hf O O O Hf O Hf O Hf Hf O O O O O Hf O Hf O O O O O Hf Hf O Hf Hf O O O O O O O O O Zr O Zr O Po O O O Po O O O O Po O O Zr O Zr O O Po O", "tags": "111100101001000000000101111000010101001010100010101100110001111111110011222122222111221121121212111112121112121222121121221212121221122121112122111111111111111111111111", "positions_angstrom": [[7.882, 5.161, 8.623], [4.438, 0.355, 13.833], [0.624, 0.325, 13.134], [6.532, 6.575, 11.926], [0.617, 8.298, 5.56], [5.634, 7.336, 8.241], [4.554, 2.619, 11.046], [6.863, 6.361, 8.69], [10.082, 8.572, 11.526], [8.092, 10.269, 7.636], [0.619, 5.64, 5.696], [4.953, 7.964, 9.543], [3.835, 1.949, 5.07], [0.667, 4.243, 6.526], [4.625, 6.351, 7.415], [8.202, 0.136, 6.042], [4.425, 3.103, 7.311], [7.179, 9.641, 5.23], [0.771, 4.534, 8.124], [8.822, 2.155, 8.271], [4.677, 1.736, 8.15], [4.962, 4.201, 10.985], [8.435, 2.931, 6.904], [2.574, 9.118, 9.417], [8.888, 5.207, 12.135], [1.645, 6.497, 11.633], [3.627, 9.77, 13.013], [1.352, 7.004, 6.156], [7.817, 1.752, 5.919], [5.42, 7.312, 5.068], [9.778, 3.491, 6.204], [3.08, 7.126, 11.146], [3.579, 0.453, 5.713], [2.192, 0.556, 16.599], [2.006, 3.444, 6.093], [3.682, 8.456, 10.385], [9.753, 10.49, 5.562], [1.272, 7.04, 7.789], [3.993, 8.903, 18.908], [5.799, 8.831, 5.635], [4.167, 9.516, 11.492], [2.869, 7.014, 5.607], [0.675, 1.881, 12.58], [7.788, 0.97, 8.685], [6.238, 1.427, 8.474], [0.658, 9.84, 6.058], [7.81, 4.277, 9.957], [2.009, 0.063, 5.503], [9.306, 5.981, 8.516], [0.725, 9.852, 7.667], [7.91, 0.62, 10.281], [0.008, 8.768, 9.963], [3.978, 0.544, 7.291], [3.627, 3.347, 5.916], [8.082, 6.574, 12.489], [0.978, 0.688, 9.926], [5.976, 8.555, 7.228], [4.214, 4.76, 5.317], [7.401, 4.099, 7.427], [0.706, 7.636, 12.268], [8.684, 7.803, 11.609], [3.971, 2.061, 9.588], [8.766, 3.903, 11.204], [0.416, 5.986, 8.736], [7.329, 1.292, 11.692], [2.006, 5.301, 12.686], [1.089, 9.736, 9.228], [10.218, 3.562, 10.617], [4.566, 9.791, 5.152], [4.319, 6.324, 5.812], [0.225, 0.256, 14.681], [0.933, 6.013, 10.254], [6.851, 4.366, 22.4], [9.438, 2.613, 23.498], [4.188, 9.615, 23.491], [2.39, 4.51, 18.283], [9.441, 9.613, 23.496], [8.292, 0.866, 23.924], [5.442, 6.114, 21.915], [2.72, 6.115, 22.111], [1.604, 4.366, 22.402], [8.055, 4.266, 18.332], [4.32, 1.028, 19.213], [2.491, 0.776, 18.503], [9.438, 6.112, 23.498], [5.482, 4.369, 23.875], [0.109, 5.347, 15.102], [5.852, 9.331, 15.653], [0.232, 7.868, 23.864], [1.303, 9.542, 18.408], [6.173, 5.13, 17.795], [1.605, 7.866, 22.395], [6.172, 4.323, 13.644], [8.29, 4.366, 23.926], [7.244, 7.226, 16.521], [0.231, 4.361, 23.872], [7.004, 9.706, 18.326], [4.813, 6.087, 15.182], [10.316, 9.607, 19.82], [4.358, 7.949, 15.573], [9.321, 0.891, 19.948], [6.854, 7.861, 22.396], [9.341, 7.933, 19.846], [2.718, 2.618, 22.114], [9.313, 4.335, 20.013], [6.724, 2.551, 18.246], [7.958, 4.42, 16.152], [0.193, 2.608, 21.916], [5.48, 2.549, 19.795], [7.972, 6.112, 22.104], [6.44, 7.878, 20.292], [5.439, 2.624, 21.915], [6.855, 0.866, 22.396], [2.717, 9.616, 22.103], [8.92, 6.3, 15.882], [5.481, 0.867, 23.863], [0.06, 2.658, 19.792], [5.631, 9.606, 19.77], [8.292, 7.859, 23.924], [2.457, 8.273, 16.388], [7.967, 2.618, 22.11], [3.041, 7.87, 23.921], [1.366, 0.856, 20.262], [4.188, 2.617, 23.501], [2.518, 4.258, 16.23], [1.602, 0.866, 22.397], [6.67, 0.889, 20.288], [3.041, 0.864, 23.922], [1.628, 2.602, 18.381], [0.19, 9.617, 21.911], [5.482, 7.866, 23.867], [7.83, 9.072, 16.592], [8.086, 1.031, 18.273], [3.041, 4.369, 23.932], [4.19, 6.116, 23.5], [10.283, 6.17, 19.764], [5.44, 9.612, 21.908], [4.093, 4.025, 19.372], [1.362, 4.395, 20.187], [6.67, 4.358, 20.205], [0.197, 6.111, 21.918], [9.344, 2.669, 18.082], [0.232, 0.861, 23.87], [7.964, 9.613, 22.114], [9.693, 8.221, 15.985], [2.412, 7.768, 18.442], [9.54, 10.097, 17.681], [0.716, 9.706, 16.3], [9.137, 5.906, 17.991], [1.484, 4.13, 14.5], [1.408, 7.784, 20.266], [5.557, 2.525, 15.55], [7.675, 0.633, 16.198], [1.461, 2.492, 10.765], [8.203, 6.75, 14.057], [5.792, 1.693, 11.389], [3.269, 2.459, 12.025], [10.036, 9.998, 12.261], [5.314, 5.92, 19.468], [3.774, 8.322, 13.778], [2.059, 10.132, 12.883], [6.017, 4.412, 15.694], [1.15, 6.104, 18.235], [6.158, 0.789, 14.77], [7.282, 0.516, 13.101], [8.178, 2.64, 11.98], [4.962, 5.512, 12.615], [3.678, 6.211, 18.027]]}, "structure_after_r2SCAN": {"cell_angstrom": [10.5, 10.5, 29.0], "elements": "Si O Si O O Si Si O Si O O O O Si O Si O O O O Si O Si O O Si Si Si O O O O Si O O Si O O O Si O O O Si O Si O O O O O O O Si Si O O O O O O O Si Si Si O Si O O Si O O Hf Hf Hf Hf Hf O O O Hf Hf O Hf Hf O O O O O O Hf O O O O O O Hf Hf O Hf O O O O O O Hf O O O Hf O Hf O Hf Hf O O O O O Hf O Hf O O O O O Hf Hf O Hf Hf O O O O O O O O O Zr O Zr O Po O O O Po O O O O Po O O Zr O Zr O O Po O", "tags": "111100101001000000000101111000010101001010100010101100110001111111110011222122222111221121121212111112121112121222121121221212121221122121112122111111111111111111111111", "positions_angstrom": [[7.88, 5.16, 8.624], [4.42, 0.473, 13.734], [0.619, 0.322, 13.074], [6.524, 6.494, 11.791], [0.617, 8.298, 5.56], [5.634, 7.336, 8.241], [4.535, 2.68, 11.01], [6.863, 6.361, 8.69], [10.064, 8.548, 11.494], [8.092, 10.269, 7.636], [0.619, 5.64, 5.696], [4.955, 7.954, 9.551], [3.835, 1.949, 5.07], [0.667, 4.243, 6.526], [4.625, 6.351, 7.415], [8.202, 0.136, 6.042], [4.425, 3.103, 7.311], [7.179, 9.641, 5.23], [0.771, 4.534, 8.124], [8.822, 2.155, 8.271], [4.677, 1.736, 8.15], [4.862, 4.271, 10.889], [8.435, 2.931, 6.904], [2.58, 9.083, 9.377], [8.921, 5.232, 12.088], [1.651, 6.505, 11.628], [3.648, 9.808, 12.991], [1.352, 7.004, 6.156], [7.817, 1.752, 5.919], [5.42, 7.312, 5.068], [9.778, 3.491, 6.204], [3.077, 7.174, 11.182], [3.579, 0.453, 5.713], [2.321, 0.534, 16.317], [2.006, 3.444, 6.093], [3.683, 8.473, 10.376], [9.753, 10.49, 5.562], [1.272, 7.04, 7.789], [4.305, 8.676, 18.458], [5.799, 8.831, 5.635], [4.141, 9.584, 11.444], [2.869, 7.014, 5.607], [0.704, 1.851, 12.491], [7.788, 0.97, 8.685], [6.238, 1.427, 8.474], [0.658, 9.84, 6.058], [7.812, 4.26, 9.949], [2.009, 0.063, 5.503], [9.31, 5.976, 8.54], [0.725, 9.852, 7.667], [7.904, 0.635, 10.277], [0.022, 8.711, 9.938], [3.978, 0.544, 7.291], [3.627, 3.347, 5.916], [8.044, 6.568, 12.395], [0.986, 0.633, 9.931], [5.976, 8.555, 7.228], [4.214, 4.76, 5.317], [7.401, 4.099, 7.427], [0.659, 7.598, 12.264], [8.647, 7.818, 11.549], [3.964, 2.041, 9.58], [8.808, 3.912, 11.174], [0.424, 5.986, 8.739], [7.334, 1.341, 11.67], [2.033, 5.309, 12.677], [1.094, 9.698, 9.214], [10.268, 3.592, 10.606], [4.566, 9.791, 5.152], [4.319, 6.324, 5.812], [0.165, 0.331, 14.606], [0.981, 6.0, 10.242], [6.971, 4.348, 22.145], [9.558, 2.595, 23.244], [4.308, 9.597, 23.236], [2.488, 4.508, 18.003], [9.561, 9.594, 23.241], [8.412, 0.848, 23.669], [5.562, 6.096, 21.661], [2.84, 6.097, 21.856], [1.724, 4.348, 22.148], [8.121, 4.287, 18.174], [4.436, 0.904, 18.95], [2.587, 0.858, 18.203], [9.558, 6.093, 23.243], [5.602, 4.35, 23.62], [0.104, 5.338, 14.981], [5.917, 9.415, 15.513], [0.352, 7.85, 23.61], [1.49, 9.575, 18.193], [6.277, 5.231, 17.649], [1.725, 7.848, 22.14], [6.078, 4.224, 13.52], [8.41, 4.348, 23.672], [7.27, 7.318, 16.381], [0.351, 4.343, 23.618], [7.185, 9.691, 18.14], [4.894, 6.112, 14.99], [10.459, 9.636, 19.572], [4.502, 7.945, 15.541], [9.444, 0.898, 19.739], [6.974, 7.843, 22.142], [9.494, 7.956, 19.627], [2.838, 2.6, 21.86], [9.413, 4.352, 19.818], [6.816, 2.58, 18.047], [7.98, 4.443, 15.978], [0.313, 2.59, 21.662], [5.536, 2.521, 19.552], [8.092, 6.094, 21.85], [6.498, 7.773, 19.989], [5.559, 2.606, 21.66], [6.975, 0.848, 22.142], [2.837, 9.598, 21.848], [8.934, 6.319, 15.739], [5.601, 0.849, 23.609], [0.159, 2.675, 19.551], [5.752, 9.575, 19.487], [8.412, 7.84, 23.669], [2.518, 8.239, 16.177], [8.087, 2.599, 21.855], [3.161, 7.851, 23.667], [1.499, 0.888, 19.997], [4.308, 2.599, 23.246], [2.586, 4.305, 15.921], [1.722, 0.847, 22.142], [6.776, 0.874, 20.03], [3.161, 0.846, 23.667], [1.656, 2.624, 18.06], [0.31, 9.599, 21.656], [5.602, 7.848, 23.613], [7.931, 9.136, 16.346], [8.181, 1.06, 18.088], [3.161, 4.351, 23.677], [4.31, 6.098, 23.246], [10.404, 6.177, 19.534], [5.56, 9.593, 21.653], [4.145, 3.903, 19.058], [1.479, 4.394, 19.926], [6.72, 4.356, 19.986], [0.317, 6.093, 21.663], [9.418, 2.7, 17.88], [0.352, 0.843, 23.616], [8.084, 9.595, 21.86], [9.754, 8.224, 15.752], [2.528, 7.742, 18.194], [9.691, 10.127, 17.461], [0.814, 9.679, 16.101], [9.203, 5.928, 17.804], [1.41, 4.078, 14.346], [1.562, 7.772, 20.022], [5.487, 2.562, 15.57], [7.724, 0.708, 16.056], [1.474, 2.448, 10.675], [8.077, 6.752, 13.963], [5.82, 1.823, 11.368], [3.232, 2.525, 11.964], [10.035, 9.979, 12.213], [5.379, 5.951, 19.304], [3.922, 8.386, 13.752], [2.046, 10.07, 12.921], [6.03, 4.432, 15.57], [1.247, 6.11, 17.982], [6.13, 0.867, 14.707], [7.264, 0.537, 13.054], [8.243, 2.648, 11.972], [4.962, 5.528, 12.545], [3.779, 6.164, 17.762]]}, "run_times": ["melt and quench of 2 cells with the learned potential PET-MAD, 64 runs (168 atoms): 2,238 to 5,325 s each on 4 vCPUs (AMD EPYC, Intel Xeon).", "r²SCAN relaxation, 127 runs (168 atoms): 553 to 5,381 s each on 16 vCPUs (AMD EPYC, Intel Xeon).", "HSE06 single point, 4 runs (168 atoms): 785 to 1,457 s each on 16 vCPUs (AMD EPYC, Intel Xeon)."]}